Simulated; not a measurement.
{"formula": "Zr2Zn3In", "space_group": "Fmmm", "property": "orbital make-up of the electronic states", "method": {"name": "r²SCAN, with Löwdin's projections of the states", "program": "our DFT code", "known_error": "In our tests on 61 crystals, our DFT code and VASP agreed within 0.05 eV on a centre and 1 point on a share nine times in ten, but another choice of orbitals often changes a share by 10 to 60% of itself, and typically moves a centre by 0.1 eV, or by 0.3 for an early metal's d and 0.7 for a metal's p."}, "notes": ["Our DFT code projects the states on free atoms' orbitals, made orthogonal by Löwdin's method, and our own script averages over energy, so counts and shares are approximate.", "A shell's centre is the mean energy of the middle 80% of its filled states, over all its element's atoms, and its marks are the means around their 10% and 90% points. Its count includes its share of the bonds, so a formally empty shell has one too.", "In our tests against measurement (in arXiv:1505.05245 and arXiv:2007.11150), r²SCAN put the d states of Zn and Cd 1.6 to 3.2 eV too high.", "Energies are from the Fermi level, and states are counted down to −17 eV. A shell may have gaps between its marks, so its centre is a mean and needn't be a level. Weight in a distant band can pull a mark far out, and the centre too.", "Densities of states are of both spins, and are converged to about 5%, except beside narrow peaks and in dips. Those at the Fermi level are averaged over about 0.1 eV, so beside a steep edge they take in its tail.", "The rest of the states lies in shells that aren't named, such as most elements' outer s, or in no orbital, as between the atoms. Most metals' empty p shells aren't projected on, so their neighbours' counts and shares take in part of that weight.", "These states are calculated without spin–orbit coupling, which would split In 5p."], "values": {"filled_shells": {"Zr 4d": {"electrons_per_atom": 3.5, "centre_eV": -1.71, "lower_mark_eV": -5.4, "upper_mark_eV": -0.3}, "Zn 3d": {"electrons_per_atom": 9.9, "centre_eV": -7.3, "lower_mark_eV": -7.7, "upper_mark_eV": -6.9}, "In 5s": {"electrons_per_atom": 1.3, "centre_eV": -6.37, "lower_mark_eV": -8.4, "upper_mark_eV": -3.0}, "In 5p": {"electrons_per_atom": 3.0, "centre_eV": -2.66, "lower_mark_eV": -6.3, "upper_mark_eV": -0.8}}, "states_at_the_fermi_level_per_eV_per_atom": 0.45, "mean_states_per_eV_per_atom_in_ranges_from_the_fermi_level": {"−1.5 to 0 eV": 0.67, "−0.3 to 0 eV": 0.55, "0 to 0.3 eV": 0.39, "0 to 1.5 eV": 0.41}, "shares_at_the_fermi_level_percent": {"Zr 4d": 79, "In 5p": 5, "Zn 3d": 2, "the rest": 15}, "states_at_the_fermi_level_per_eV_per_atom_of_its_element": {"Zr 4d": 1.07, "Zn 3d": 0.014, "In 5s": 0.005, "In 5p": 0.13}}, "structure": {"cell": {"a": 6.497, "b": 8.834, "c": 15.29}, "sites": [["Zr", "8f", 0.25, 0.25, 0.25], ["Zr", "8g", 0.2441, 0, 0], ["Zn", "8i", 0, 0, 0.1619], ["Zn", "16m", 0, 0.2428, 0.0806], ["In", "8i", 0, 0, 0.3342]], "relaxed_in": "r²SCAN", "starting_structure": "a calculated one from the Alexandria database"}, "ground_state": {"method": "r²SCAN", "program": "our DFT code", "energy_above_hull_meV_per_atom": 27, "magnetic_order": "none"}, "notes_on_the_results": {"notes": ["Within 1.5 eV of the Fermi level the density of states, per eV and atom and averaged over about 0.1 eV, is highest (0.89) at the upper end of that range. Within 1.5 eV of the Fermi level it is lowest (0.26) at +0.60 eV."]}, "run_times": {"this_property": ["Our DFT code, r²SCAN single point with density of states (12 atoms, 7×7×7 k-mesh, 13×13×13 k-mesh for the density of states): 46 s on 16 vCPUs (AMD EPYC)."]}}